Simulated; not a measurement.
{"formula": "Li3CmTe3", "space_group": "R-3", "property": "refractive index and optical absorption", "method": {"name": "r²SCAN+rVV10 by independent particles, moved to HSE06's gap, without excitons, local fields, phonons or spin–orbit coupling", "program": "dft", "known_error": "We have no test on magnets, and in our tests on 54 other crystals with direct gaps over 1.2 eV, it missed the refractive index measured below the gap by 3% on average."}, "notes": ["In a magnet one shift for all transitions is crude, and those within an ion's own shell, which colour many such crystals, are missing. If p, d or f levels of Cm and Te form a band edge, spin–orbit coupling mixes them, which can brighten a weak or forbidden transition, though not one that parity forbids, and can shrink the spread between polarisations. r²SCAN+rVV10 misplaces the f levels of Cm, so the transitions from or to them are unreliable.", "The onsets share the error of HSE06's gap. We have no test on such magnets, and in our tests on four magnetic dioxides of actinides HSE06 missed the measured gap by 0.3 eV on average.", "The remaining notes are on the crystal's structure and ground state.", "Nearly all the compounds of Cm from which the hull is built are copies of like elements' compounds, so a missing competing phase is likelier than usual.", "The gap in r²SCAN+rVV10 is typically 20 to 30% too narrow, by our tests.", "With spin–orbit coupling a gap in r²SCAN+rVV10 is usually too narrow, so it needn't be nearer the real one than the gap without.", "r²SCAN+rVV10 can choose the wrong magnetic order, or give one to a crystal that really has none."], "caution": "Some of these results are doubtful; see the notes after them.", "values": {"refractive_index_at_long_wavelengths": 2.4, "electronic_permittivity": 5.78, "refractive_index_at_589_nm": 2.58, "refractive_index_at_589_nm_by_polarisation": {"across c": 2.57, "along c": 2.58}, "birefringence_at_long_wavelengths": 0.004, "birefringence_at_589_nm": 0.004, "abbe_number": 10, "onset_of_direct_absorption_at_1_per_μm_eV": 3.18, "onset_above_band_gap_eV": 0.58, "onset_of_direct_absorption_at_10_per_μm_eV": 3.39, "direct_absorption_at_589_nm_per_μm": 0, "efficiency_of_an_ideal_solar_cell_0.5_μm_thick_by_direct_absorption_percent": 2.5}, "structure": {"cell": {"a": 7.888, "c": 21.867}, "sites": [["Li", "18f", 0.0058, 0.317, 0.1223], ["Cm", "6c", 0, 0, 0.3341], ["Te", "18f", 0.0032, 0.3527, 0.9177]], "relaxed_in": "r²SCAN+rVV10", "starting_structure": "a guess, made by putting other elements into another crystal's structure, with its cell estimated from like compounds, by learned potentials and a fit to DFT's volumes"}, "ground_state": {"method": "r²SCAN+rVV10", "program": "dft", "energy_above_hull_meV_per_atom": 25, "magnetic_order": "antiferromagnetic"}, "notes_on_the_results": {"notes": ["Every transition is moved up by 0.89 eV, which makes the least direct gap 3.06 eV, as in HSE06. The band gap in HSE06 is 2.60 eV, and without phonons nothing is absorbed between the two.", "The transition across r²SCAN+rVV10's least direct gap, at Γ, is weak: its Kane energy 2|p|²/m is 0.15 eV, as a mean over polarisations (0.00 across c and 0.45 along c). That is summed over the 2 transitions within about 0.03 eV of the lowest. The first transition at that point whose mean Kane energy is 1 eV or more lies 0.79 eV higher.", "Some polarisation reaches 1 per μm at 3.10 eV, and at 3.20 eV all of them do, a spread of 0.10 eV. By axis, it is first reached at 3.20 eV across c and 3.10 eV along c.", "Up to 10 eV, the mean ε₂, smoothed by 0.1 eV, has peaks of 8.5 at 4.3 eV, 8.0 at 5.6 eV and 9.2 at 6.6 eV.", "Sunlight (AM1.5G) offers 5.1 mA/cm² above the band gap of 2.60 eV, of which a film 500 nm thick on a mirror, with no reflection at its front, absorbs 1.2 by direct transitions. With only the radiative loss of a perfect absorber with that gap, a film's efficiency would be 2.5%. With so indirect a gap a real film also absorbs with a phonon's help, as silicon does, and could be far more efficient.", "Spin–orbit coupling, which is left out, narrows the band gap by an estimated 0.50 eV, and may move the onsets by as much. The Abbe number would be lower, with the edge so near to blue light. A solar cell's efficiency could be far from this one."]}, "run_times": {"this_property": ["HSE06 single point with band energies (14 atoms, 25 k-points, bands at 3 k-points, spin-polarised): 5.0 min on 16 vCPUs (Intel Xeon).", "r²SCAN+rVV10 single point with independent-particle optics, 2 runs (14 atoms, 100 k-points, spin-polarised): 85 s (1 k-point for the optics, 50 empty bands) and 7.0 min (94 empty bands, k·p interpolation between the k-points) on 16 vCPUs (Intel Xeon).", "Together these used 3.6 vCPU-hours."]}}